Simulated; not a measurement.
{"formula": "SrTaF7", "space_group": "P2_1/m", "property": "point defect", "of": {"defect": "interstitial Sr"}, "method": {"name": "r²SCAN supercell at one k-point, searched from several starting structures in PBEsol, corrected for its size, and set against HSE06's band edges", "program": "VASP 6.6.1, with our DFT code for the band edges and the permittivity, and pydefect 0.10.1 for the correction", "known_error": "This sort of defect wasn't checked systematically, but donors' levels deeper than 0.1 eV were 0.4 eV from measured ones on average, and anion vacancies' 0.6 eV; formation energies were 0.5 eV off for Schottky and Frenkel pairs, nearly all in halides, and a like calculation of neutral oxygen vacancies was 0.8 eV off."}, "notes": ["Charges from +2 to −2 were calculated, in a supercell of 72 atoms whose images lie 9.9 Å apart. There, at one mean-value k-point, away from Γ, VASP relaxed twelve defect structures with PBEsol, and then, with r²SCAN, the best at each charge that the defect held. A relaxation stops, often at its first step in the second functional, once it is predicted to gain under 4 meV more in the first or 8 meV in the second, and that gain is counted. One that runs out of steps may have up to 50 meV left. The size correction (after Kumagai and Oba) uses a static permittivity of 7.7 to 8.6 by axis.", "The band edges are HSE06's, by our DFT code, 7.8 eV apart. Aligned by the mean electrostatic potential, HSE06's valence-band top lies 1.09 eV below r²SCAN's, and its conduction-band bottom 0.49 eV above r²SCAN's, whose gap is 6.26 eV with the supercell's settings. These values leave out spin–orbit coupling, which narrows the ground state's gap by 0.04 eV. Unless it is said below, a deep level stays put while those edges move, so its depth changes by that edge's shift.", "Each charge's spin was chosen in PBEsol, at a k-point that splits degenerate levels, so a higher one may be the true one. Only its likeliest places were calculated, so a lower one may have been missed. Only the nearest neighbours are listed, so longer bonds may be left out.", "The remaining notes are on the crystal's structure and ground state.", "The gap of a halide in r²SCAN is typically 25 to 35% too narrow, by our tests."], "caution": "Some of these results are doubtful; see the notes after them.", "structure": {"cell": {"a": 4.875, "b": 7.218, "c": 6.718, "beta": 94.29}, "sites": [["Sr", "2e", 0.031, 0.25, 0.3169], ["Ta", "2e", 0.4644, 0.25, 0.7817], ["F", "2e", 0.1671, 0.25, 0.9542], ["F", "2e", 0.5837, 0.25, 0.5053], ["F", "2e", 0.649, 0.25, 0.0514], ["F", "4f", 0.1923, 0.0758, 0.6412], ["F", "4f", 0.3239, 0.5264, 0.2155]], "relaxed_in": "r²SCAN", "starting_structure": "a calculated one from the Materials Project"}, "values": {"stable_charges": null, "transition_levels": null, "formation_energy_with_fermi_level_at_valence_band_top_eV": null, "formation_energy_with_fermi_level_in_mid_gap_eV": null}, "ground_state": {"method": "r²SCAN", "program": "our DFT code", "energy_above_hull_meV_per_atom": 0, "magnetic_order": "none"}, "notes_on_the_results": {"notes": ["The defect's levels aren't settled, since at a charge of +2 the whole cell rearranged. Started from the same rearrangement, the perfect supercell gains nothing that matters in PBEsol, so the rearrangement is the defect's own, and reaches too far for this cell.", "The study goes on without counting those runs of the defect, so none of the numbers below is settled. As the Fermi level rises through the gap, the defect's charge goes from +2 to +1, then 0, then −1. (+2/+1) lies 6.34 eV above the valence-band top and 1.51 eV below the conduction-band bottom. (+1/0) lies 6.80 eV above the valence-band top and 1.04 eV below the conduction-band bottom. (0/−1) lies 7.13 eV above the valence-band top and 0.71 eV below the conduction-band bottom.", "At a charge of +2, it has 8 F at 2.34 to 2.45 Å. At a charge of +1, with one unpaired electron and 91% of the atoms' spin on four Ta, it has 8 F at 2.33 to 2.45 Å. At a charge of 0, with two unpaired electrons and 90% of the atoms' spin on four Ta, it has 8 F at 2.33 to 2.47 Å. At a charge of −1, with three unpaired electrons and 89% of the atoms' spin on four Ta, it has 8 F at 2.33 to 2.46 Å.", "Formation energy, not settled: −0.19 eV with the Fermi level in mid-gap (−8.04 eV at the valence-band top and 4.39 eV at the conduction-band bottom), under the conditions of growth that favour the defect most, with a chemical potential, counted from the element at 0 K, of −4.03 eV for Sr, in equilibrium with elemental Ta and solid SrF₂ from the Materials Project. Under the conditions that favour it least, it costs 7.43 eV more. Where the energy is below zero, the defect would form until it had moved the Fermi level.", "At a charge of +1 the defect can capture a hole from the valence-band top, which frees 6.34 eV. Its luminescence isn't settled, since its levels aren't, so these numbers are only for information. The atoms then move, by 1.2 amu^½ Å in mass-weighted distance, and give 0.61 eV to phonons, so the emission peaks at 5.73 eV. Of that relaxation, 0.42 eV is the correction for the cell's size, mostly for the ions' polarisation beyond it. The motion and its forces are only those within the cell. By the forces that set off that motion, the phonons' mean energy is 68 meV, and so the Huang–Rhys factor is 8.9. That makes the band 0.48 eV wide at half its height in the cold, and 0.51 eV at 300 K. The two states' parabolas cross 13.6 eV up, which is the classical barrier to capture without light. Any error in HSE06's gap passes into these energies.", "At a charge of +2 and 0 at least one starting structure didn't settle, or rearranged the whole cell, and is left out. At a charge of −1 the defect has more electrons than its kind usually holds. The extra electrons may be trapped on the host's atoms beside it, and no run shows whether they would be lower if trapped far away.", "These further numbers aren't settled. Another state at a charge of +2 isn't counted, since the whole cell rearranged. If it is counted, then by r²SCAN's own states, at +2, +1, 0 and −1, (+2/0) lies 0.92 eV below the conduction-band bottom. The formation energy in mid-gap is then −0.90 eV, under the conditions of growth that favour the defect most."]}, "run_times": {"this_property": ["Our DFT code, r²SCAN single point (18 atoms, 40 k-points): 8 s on 4 vCPUs (AMD EPYC).", "Our DFT code, HSE06 single point with band energies (18 atoms, 24 k-points, bands at 2 k-points): 48 s on 16 vCPUs (AMD EPYC).", "Our DFT code, r²SCAN single point with band energies (18 atoms, 72 k-points, bands at 4 k-points): 11 s on 4 vCPUs (AMD EPYC).", "Our DFT code, r²SCAN DFPT Γ-point phonons, permittivity and Born charges with their ground state (18 atoms, 40 k-points, further k-points of its own for the field's response): 30 s on 16 vCPUs (AMD EPYC).", "pydefect, finite-size charge corrections, 15 runs: 2 to 3 s each on 4 vCPUs, summing to 33 s.", "Its runs, timed or not, include those on the perfect crystal, and any on an element, but not those behind its hull of competing phases."]}}